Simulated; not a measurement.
{"formula": "Y6As2P3Te", "space_group": "C2/m", "property": "plasma frequency and Fermi velocity", "method": {"name": "r²SCAN", "program": "The DFT code and BoltzTraP2 26.3.1", "known_error": "In our tests on 28 metals, its plasma frequencies missed the measured ones by 13% in the median and were mostly too high, most of all in the magnets Fe and FeSn, at 1.7 and 2.6 times the measured."}, "notes": ["BoltzTraP2 interpolated the bands from 205 irreducible k-points. The sums over the Fermi surface are at 300 K, without spin–orbit coupling. The plasma frequency is Drude's, unscreened. All electrons are taken to have one mean free path λ, which isn't calculated. Correlations that make electrons heavier are left out."], "values": {"plasma_frequency_eV": 3.15, "rms_fermi_velocity_1e5_m_per_s": 7.4, "resistivity_times_mean_free_path_1e-16_ohm_m2": 37.8, "lowest_plasma_frequency_eV": 2.69, "highest_plasma_frequency_eV": 3.52, "resistivity_times_mean_free_path_along_best_axis_1e-16_ohm_m2": 31.6, "resistivity_times_mean_free_path_along_worst_axis_1e-16_ohm_m2": 50.0}, "structure": {"cell": {"a": 17.909, "b": 4.094, "c": 8.242, "beta": 103.46}, "sites": [["Y", "4i", 0.1667, 0, 0.0863], ["Y", "4i", 0.1753, 0, 0.5848], ["Y", "4i", 0.4989, 0, 0.7724], ["As", "4i", 0.3337, 0, 0.1674], ["P", "2a", 0, 0, 0], ["P", "4i", 0.3353, 0, 0.6671], ["Te", "2c", 0, 0, 0.5]], "relaxed_in": "r²SCAN", "starting_structure": "a calculated one from the Alexandria database"}, "ground_state": {"method": "r²SCAN", "program": "dft", "energy_above_hull_meV_per_atom": 13, "magnetic_order": "none"}, "notes_on_the_results": {"notes": ["The plasma frequency is 3.52 eV along b, 3.18 at 4° from the normal to the ab plane and 2.69 at 4° from a, with a root mean square of 3.15. On their own k-mesh, these sums have 0.17 states per eV and atom at the Fermi level.", "The resistivity times λ is 31.6 × 10⁻¹⁶ Ω m² along b, 36.0 at 6° from the normal to the ab plane and 50.0 at 6° from a, with a harmonic mean of 37.8."]}, "run_times": {"this_property": ["r²SCAN single point with band energies, 3 runs (12 atoms, 160 k-points): from 12 s (bands at 85 k-points) to 23 s (bands at 320 k-points) on 16 vCPUs (AMD EPYC), summing to 58 s.", "BoltzTraP2, band interpolation and Boltzmann transport, 2 runs (12 atoms, 2 bands): 4 s (85 irreducible k-points) and 4 s (205 irreducible k-points) on 4 vCPUs (AMD EPYC).", "Together these used 16 vCPU-minutes."]}}